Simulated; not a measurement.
{"formula": "PtGeTe", "space_group": "P2_13", "property": "lattice thermal conductivity", "of": {"temperature_K": 600}, "method": {"name": "the phonons' Boltzmann equation with three-phonon, four-phonon and isotope scattering, and wave-like tunnelling between branches, on forces from r²SCAN", "program": "The DFT code, phono3py 4.13 and FourPhonon 1.3, with our own scripts for the force constants", "known_error": "In our test of r²SCAN near 300 K on 44 crystals that are bonded in three dimensions, it lay typically 13% above single crystals' measured values and 50% above polycrystals', and one in ten was off by a factor of 2."}, "notes": ["The crystal is taken as perfectly ordered, and any mixing of its elements on one kind of site, as in a solid solution, would usually lower the conductivity, and greatly if their masses differ widely.", "The conductivity is a mean over directions, for the perfect lattice as it is at 0 K, whether or not that survives to this temperature.", "The force constants were fitted to the forces in 90 randomly displaced supercells, with Born charges found by perturbation theory with r²SCAN.", "The strongest bonds set the cubic forces' share, which says little of a loosely held atom.", "The carriers' medians are weighted by the heat that each mode carries, and that of the free path needn't be the product of the other two. These medians follow whichever modes still carry the heat, so more scattering can raise them.", "Branches are counted from the lowest at each wavevector.", "The phonons' mesh has 729 wavevectors, and a listed mode's share of the heat is that of all its equivalent wavevectors together. The modes nearest Γ also stand for the longer waves that the mesh misses, so their shares, and those of the lowest frequencies, depend on the mesh.", "Tunnelling between branches is in the conductivity, and is left out of the shares of the heat and of the medians.", "The grains' walls are taken to scatter every phonon.", "Wavevectors q are in the reciprocal axes of the conventional cell.", "The values leave out spin–orbit coupling."], "caution": "The crystal's structure or ground state is in some doubt; see the notes after the results.", "values": {"conductivity_W_per_m_K": 7.1, "isotopically_pure_conductivity_W_per_m_K": 7.1, "conductivity_in_100_nm_grains_W_per_m_K": 4.3, "frequency_below_which_heat_is_carried_in_100_nm_grains_cm-1": {"50%": 63, "90%": 113}, "percent_of_heat_by_the_lowest_three_branches_in_100_nm_grains": 70, "lattice_thermal_diffusivity_mm2_per_s": 3.6, "isochoric_heat_capacity_MJ_per_m3_K": 1.97, "heat_carriers": {"median_free_path_nm": 48, "median_speed_km_per_s": 2.4, "median_lifetime_ps": 20, "percent_of_heat_capacity_that_carries_half_the_heat": 1.4}, "frequency_below_which_heat_is_carried_cm-1": {"50%": 57, "90%": 99}, "percent_of_heat_by_frequency_cm-1": {"0 to 20": 6, "20 to 40": 29, "40 to 60": 23, "60 to 80": 23, "80 to 100": 10, "100 to 120": 4, "over 120": 5}, "percent_of_heat_by_branch": {"1": 28, "2": 26, "3": 27, "4": 4, "5": 3, "6": 1, "7 to 36": 11}, "modes_that_carry_the_most_heat": [{"branch": 3, "at": "q = (1/9, 0, 0)", "equivalent_wavevectors": 6, "frequency_cm-1": 28, "speed_km_per_s": 4.7, "lifetime_ps": 90, "percent_of_heat": 7.2}, {"branch": 3, "at": "q = (1/9, 1/9, 0)", "equivalent_wavevectors": 12, "frequency_cm-1": 37, "speed_km_per_s": 4.3, "lifetime_ps": 39, "percent_of_heat": 4.5}, {"branch": 2, "at": "q = (1/9, 1/9, 0)", "equivalent_wavevectors": 12, "frequency_cm-1": 24, "speed_km_per_s": 2.9, "lifetime_ps": 65, "percent_of_heat": 3.3}, {"branch": 3, "at": "q = (2/9, 1/9, 1/9)", "equivalent_wavevectors": 24, "frequency_cm-1": 63, "speed_km_per_s": 3.9, "lifetime_ps": 20, "percent_of_heat": 2.8}, {"branch": 2, "at": "q = (1/9, 0, 0)", "equivalent_wavevectors": 6, "frequency_cm-1": 14, "speed_km_per_s": 2.4, "lifetime_ps": 97, "percent_of_heat": 2.0}, {"branch": 1, "at": "q = (1/9, 1/9, 0)", "equivalent_wavevectors": 12, "frequency_cm-1": 20, "speed_km_per_s": 2.4, "lifetime_ps": 54, "percent_of_heat": 1.9}, {"branch": 3, "at": "q = (2/9, 0, 1/9)", "equivalent_wavevectors": 12, "frequency_cm-1": 59, "speed_km_per_s": 4.0, "lifetime_ps": 24, "percent_of_heat": 1.9}, {"branch": 2, "at": "q = (1/9, 1/9, 1/9)", "equivalent_wavevectors": 8, "frequency_cm-1": 28, "speed_km_per_s": 2.6, "lifetime_ps": 70, "percent_of_heat": 1.8}], "heat_capacity_weighted_anharmonic_linewidth_percent_of_frequency": 0.78, "cubic_forces_at_classical_thermal_displacements_percent_of_harmonic": 20, "four_phonon_percent_of_heat_carrying_phonons_scattering": 5, "tunnelling_percent_of_conductivity": 1}, "structure": {"cell": {"a": 6.296}, "sites": [["Pt", "4a", 0.0145, 0.0145, 0.0145], ["Ge", "4a", 0.6214, 0.6214, 0.6214], ["Te", "4a", 0.3768, 0.3768, 0.3768]], "relaxed_in": "r²SCAN", "starting_structure": "a calculated one from the Materials Project"}, "ground_state": {"method": "r²SCAN", "program": "dft", "energy_above_hull_meV_per_atom": 29, "magnetic_order": "none"}, "notes_on_the_results": {"notes": ["The conductivity would be 6% higher without four-phonon scattering, and 1% lower in the relaxation-time approximation.", "Our own correction for the longest sound waves, which phono3py's mesh samples poorly, gives 10% of the conductivity.", "By the fitted force constants, the lowest optical mode at Γ is 89 cm⁻¹, with 52% of its kinetic energy on Pt, 31% on Te and 17% on Ge; and the lowest mode of the waves that double the cell, at X, is 60 cm⁻¹, moving the atoms mostly across the wavevector, with 49% of its kinetic energy on Pt, 32% on Te and 19% on Ge. A mode can be low because its atoms are heavy, so these shares needn't show which atom is held most loosely.", "A separate calculation of its harmonic spectrum, by frozen waves, found no imaginary mode at its own wavevectors.", "The remaining notes are on the crystal's structure and ground state.", "The crystal lies 29 meV per atom above another structure of this formula, one built by analogy with a form of PtSiTe, in space group Pbca.", "Without spin–orbit coupling, a narrow gap in r²SCAN of a compound of Sb, Te, Hg or Tl can be too wide as well as too narrow."]}, "run_times": {"this_property": ["Drawing of randomly displaced supercells: 2 s on 4 vCPUs (AMD EPYC).", "r²SCAN single point, 28 runs: from 51 s (36 atoms, 3×3×3 k-mesh) to 8.2 min (60 atoms, 18 k-points) on 4 vCPUs, summing to 62 min.", "r²SCAN single point, 12 runs: from 4 s (48 atoms, 24 k-points) to 6 s (60 atoms, 48 k-points) on one H100 GPU, summing to 49 s.", "r²SCAN single point, 54 runs: from 15 s (60 atoms, 18 k-points) to 2.4 min (60 atoms, 24 k-points) on 16 vCPUs, summing to 42 min.", "r²SCAN DFPT permittivity and Born charges with their ground state (12 atoms, 250 k-points, further k-points of its own for the field's response): 1.7 min on 4 vCPUs (AMD EPYC 9R45).", "phono3py and FourPhonon, phonon Boltzmann transport with three-phonon scattering and randomly sampled four-phonon processes, after a fit of force constants to given forces (12 atoms, 729 three-phonon q-points): 2.4 min on 16 vCPUs (AMD EPYC).", "Together these used 16 vCPU-hours and 49 s of an H100."]}}